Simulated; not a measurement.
{"formula": "PdAu2Sn4", "space_group": "C2/m", "property": "Mössbauer parameters", "of": {"nucleus": "197Au"}, "method": {"name": "r²SCAN", "program": "dft", "known_error": "Those of linear gold(I) were 11 to 38% too small, and those of square-planar gold(III) up to 1.9 mm/s off, most of all where the measured one is near zero."}, "notes": ["Spin–orbit coupling is left out, which can move the gradients at and beside Au and Sn. In our tests it moved some heavy elements' by next to nothing, and Bi's in Bi₂Se₃ by over half.", "The line was fitted to shifts from −1.47 to +2.45 mm/s, so one outside that range may be further off."], "structure": {"cell": {"a": 12.945, "b": 4.21, "c": 6.879, "beta": 120.64}, "sites": [["Pd", "2a", 0, 0, 0], ["Au", "4i", 0.259, 0, 0.2744], ["Sn", "4i", 0.1046, 0, 0.4587], ["Sn", "4i", 0.3765, 0, 0.0349]], "relaxed_in": "r²SCAN", "starting_structure": "a calculated one from the Alexandria database"}, "values": {"sites": {"Au": {"isomer_shift_mm_per_s": null, "quadrupole_splitting_mm_per_s": -1.31, "Vzz_1e21_V_per_m2": -11.8, "asymmetry": 0.53, "Vzz_axis": "towards a neighbouring Pd"}}}, "ground_state": {"method": "r²SCAN", "program": "dft", "energy_above_hull_meV_per_atom": 0, "magnetic_order": "none"}, "notes_on_the_results": {"notes": ["The parameters are for atoms at rest. Velocities are for the γ ray of 77.3 keV. The splitting has the sign of eQVzz, for the ground level's tabulated quadrupole moment Q of +547 mb (Stone, IAEA, INDC(NDS)-0833, 2021).", "At Au the isomer shift comes out as +3.75 mm/s.", "By Löwdin's projections in the DFT code, Au's d orbitals hold 9.59 electrons, and dxy + dx²−y² − (dxz + dyz)/2 − dz² is 0.00, with z along the axis of Vzz. These counts move charge from anions to cations, so they compare only between sites with like neighbours, and to about 0.03 electron. A positive imbalance makes Vzz more positive, but uneven p orbitals, which aren't counted, often outweigh it.", "The isomer shift is against a source in Pt, from the density at the nucleus by a straight line that is fitted to the measured shifts of 12 sites. It misses those by nearly a fifth of their range, so the shift isn't given as a value."]}, "run_times": {"this_property": ["r²SCAN single point with electric field gradients (7 atoms, 2,560 k-points): 75 s on 16 vCPUs (Intel Xeon).", "r²SCAN single point with electric field gradients on a coarser k-mesh as a check (7 atoms, 1,250 k-points): 2.0 min on 4 vCPUs (Intel Xeon).", "r²SCAN single point (7 atoms, 560 k-points): 12 s on 16 vCPUs (AMD EPYC).", "Together these used 31 vCPU-minutes."]}}